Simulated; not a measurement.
{"formula": "MgZr3Co2", "space_group": "P4/mmm", "property": "relaxed structure and formation energy", "method": {"name": "r²SCAN", "program": "dft", "known_error": "On magnetic metals in our tests, it missed measured formation enthalpies by 0.08 eV per atom and volumes by 2% on average. Its competing phases and elements may have used any of our builds. Put on one zero, their energies agreed within 0.13 meV per atom in nine of ten, but about one magnetic run in fifty ended in another state."}, "notes": ["A learned potential took the relaxation's first steps, and DFT finished it. No distortion of lower symmetry was looked for, except any that an order of spins or orbitals brings, so the crystal may be unstable against one.", "The hull is built from a list of measured and predicted phases of these elements, in the same method. Most of those were relaxed by a learned potential and then loosely by DFT, which in a few left the potential's cell as it was.", "In our tests the cohesive energies of 22 transition metals missed by 0.4 eV per atom on average, and a compound carries its elements' errors in proportion.", "The states at the Fermi level are averaged over about 0.1 eV.", "A label such as Zr1 counts that element's sites, in the structure's order.", "The formation energy is relative to hcp Mg, ω-Zr (lower in r²SCAN than its usual form) and ferromagnetic fcc Co (lower in r²SCAN than its usual form).", "Our list of phases has no other structure of this formula, so none was compared.", "r²SCAN puts the magnetic metals Cr, Fe and Co too low in energy beside many of their compounds, so one that has been made can seem unstable, most of all where that element is among its competing phases. In our tests, the formation energies of CoSb, Co₂P, Zr₂Co, HfCo₂, FeGe, FeSi and Cr₃Si lay about 0.1 to 0.2 eV per atom above measured ones, but those of Pt's alloys with Cr or Fe (CrPt₃, FePt, FePt₃ and Fe₃Pt) lay about as far below.", "r²SCAN can give a metal moments that are too large, or that the real one lacks, and can choose the wrong order."], "structure": {"cell": {"a": 3.214, "c": 10.74}, "sites": [["Mg", "1a", 0, 0, 0], ["Zr", "1d", 0.5, 0.5, 0.5], ["Zr", "2h", 0.5, 0.5, 0.2021], ["Co", "2g", 0, 0, 0.3496]], "relaxed_in": "r²SCAN", "before_relaxation": {"source": "a calculated one from the Alexandria database", "space_group": "P4/mmm", "cell": {"a": 3.141, "c": 11.179}, "sites": [["Mg", "1a", 0, 0, 0], ["Zr", "1d", 0.5, 0.5, 0.5], ["Zr", "2h", 0.5, 0.5, 0.2134], ["Co", "2g", 0, 0, 0.3596]]}}, "values": {"formation_energy_eV_per_atom": -0.172, "energy_above_hull_meV_per_atom": 48, "cohesive_energy_eV_per_atom": 4.88, "band_gap_eV": 0.0, "states_at_fermi_level_per_eV_per_atom": 0.55, "unenhanced_sommerfeld_coefficient_mJ_per_K2_per_mol_of_atoms": 1.31, "density_g_per_cm3": 6.22, "volume_Å3_per_atom": 18.49, "magnetic_order": "antiferromagnetic", "kind_of_order_is_decided_in_this_method": true, "net_moment_μB_per_formula_unit": 0.0, "dimensions_of_bonding": 3, "is_polar": false, "nearest_neighbours_Å": {"Zr–Co": 2.77, "Mg–Zr": 3.14}, "neighbours": {"Mg": "8 Zr at 3.14 Å and 4 Mg at 3.21 Å [cuboctahedron]", "Zr1": "8 Co at 2.79 Å and 6 Zr (2 at 3.20 and 4 at 3.21 Å)", "Zr2": "4 Co at 2.77 Å, 4 Mg at 3.14 Å and 5 Zr (1 at 3.20 and 4 at 3.21 Å)", "Co": "8 Zr (4 at 2.77 and 4 at 2.79 Å) and 5 Co (4 at 3.21 and 1 at 3.23 Å)"}, "shortest_distances_of_other_pairs_Å": {"Mg–Co": 3.75}, "lowest_mixture_of_other_formulas": [{"formula": "ZrCo", "space_group": "Pm-3m", "share_of_atoms": 0.667, "formation_energy_eV_per_atom": -0.318, "structure_is_from": "the Materials Project"}, {"formula": "MgZr", "space_group": "P4/nmm", "share_of_atoms": 0.333, "formation_energy_eV_per_atom": -0.023, "structure_is_from": "OQMD"}], "energy_above_that_mixture_meV_per_atom": 48}, "run_times": {"relaxation_and_ground_state": ["The learned potential PET-OMat, first guess at the structure, which DFT may not use (6 atoms): 10 s on 4 vCPUs (AMD EPYC).", "r²SCAN single point, 15 runs: from 12 s (6 atoms, 98 k-points, spin-polarised) to 35 s (12 atoms, 196 k-points, spin-polarised, light settings) on 4 vCPUs (Intel Xeon), summing to 5.4 min.", "r²SCAN single point, 6 runs (spin-polarised): from 12 s (12 atoms, 200 k-points, light settings) to 48 s (24 atoms, 128 k-points, light settings) on 16 vCPUs (Intel Xeon), summing to 2.0 min.", "r²SCAN relaxation, 2 runs (spin-polarised, 6 steps): 14 s (6 atoms, 392 k-points) and 17 s (12 atoms, 162 k-points) on 16 vCPUs (Intel Xeon).", "r²SCAN single point with band energies (12 atoms, 484 k-points, bands at 120 k-points, spin-polarised): 27 s on 16 vCPUs (Intel Xeon).", "Together these used 71 vCPU-minutes."]}}